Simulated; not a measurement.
{"material": "amorphous SiO₂/largely crystalline HfO₂ with an oxide layer of 75% Zr and 25% Mg", "family": "dipole layers between amorphous silica and largely crystalline hafnia", "design": {"dopant": "Mg", "codopant": "Zr", "share": 75}, "added_cations_1e14_per_cm2": {"Mg": 1.81, "Zr": 5.44}, "method": "Learned potentials made this structure. NEP89 quenched the two films, and PET-MAD relaxed them, and then, with every mass set to 25 u, melted the middle of the stack at 5000 K, held it at 3200 K for 4.5 ps, cooled it to 1400 K in 9 ps and then to 100 K, and relaxed it. r²SCAN at 500 eV (PAW, Γ point, dipole correction) then relaxed it for up to 12 steps, towards 0.12 eV/Å. Atoms tagged 0 stayed where the potentials put them, and those tagged 2 moved as one body. The undoped stacks' and crystalline oxides' values were calculated beforehand in the DFT code, with the same PAW files. A threshold shift is the vacuum step of a blank, which is the same stack with a layer of HfO₂, less this stack's.", "check_against_measurements": "This method missed its check: for six elements, differences between mean shifts were 0.32 V off, where 0.25 was allowed and predicting no change gives 0.44. That supports a large change's direction, and not its size. The other quantities are unchecked. No measured shift was compared for Zr.", "limits": "There is no silicon channel, gate metal or fixed charge, and the layer was put at the interface by hand. The potentials have no explicit long-range electrostatics. PET-MAD's energies favour large dipoles more than r²SCAN's do, so it probably exaggerates differences between layers. The slab's free faces can set its gap. The melt's height is fixed by an assumed volume for each oxide, which the added thickness mostly repeats.", "note": "This is one small glass. Its step scatters from glass to glass by 0.6 to 1.2 V, depending on the layer, so only the mean of many is a prediction. A state's shares are as the DFT code divides it among the atoms, and another division would give other shares.", "zero_of_the_shifts": "The blank only adds HfO₂ to HfO₂, which should shift nothing, yet its vacuum step lies 0.26 ± 0.05 V from that of the stack with no layer, for an unknown cause. So the zero of these shifts is unsure by about that much, and those from the blank were mostly more negative than the measured ones. This layer's mean shift is negative from the blank and positive from the stack with no layer, so the calculation doesn't show which way it moves a threshold.", "threshold_shift_of_all_cells_V": {"mean": -0.092, "standard_error": 0.061, "cells": 128, "mean_from_the_stack_with_no_layer": 0.173}, "r2SCAN": {"vacuum_step_hafnia_less_silica_eV": -0.89, "slab_gap_eV": 4.332, "highest_filled_state_shares": {"O": 0.94, "Si": 0.01, "Hf": 0.04, "Zr": 0.01, "Mg": 0.0}, "lowest_empty_state_shares": {"O": 0.4, "Si": 0.01, "Hf": 0.22, "Zr": 0.37, "Mg": 0.0}, "threshold_shift_V": -0.901, "largest_force_left_eV_per_angstrom": 0.092, "dopants": {"Mg": {"effective_coordination_number": 3.8, "oxygen_bond_angstrom": 1.991, "share_of_its_oxygens_on_Si": 0.89, "share_of_its_oxygens_on_Hf": 0.33}, "Zr": {"effective_coordination_number": 4.96, "oxygen_bond_angstrom": 2.059, "share_of_its_oxygens_on_Si": 0.39, "share_of_its_oxygens_on_Hf": 0.68}}, "Si_O_Si_bridges": 40, "oxygens_on_one_Si": 16, "O_O_bonds": 0}, "structure_from_the_learned_potentials": {"cell_angstrom": [10.5, 10.5, 29.0], "elements": "O O Si O Si O Si O O O O Si O Si O O Si O O O O O O Si O O O O Si O O O Si Si Si O O Si O O Si O Si O O Si Si O O Si O Si Si O Si Si O O O O O O O O O O O Si O O Si Si Hf O O Hf O Hf Hf O O O O O O Hf O Hf O O O O O Hf Hf O Hf Hf O O Hf Hf O O Hf Hf Hf O O Hf O Hf O O O O O O Hf Hf O O O Hf O Hf O O O O O O O O O O O O Hf O O O Hf Hf O O O O O Zr O Zr O Zr O O O O Zr O Mg Zr Zr Mg O O", "tags": "1110001100010010101011111100111101111010010011000101000010111001101101012222221122122222112122221221112112112121112222121212112111211111211211211111111111111111111111", "positions_angstrom": [[6.628, 2.747, 10.348], [2.759, 5.765, 10.102], [1.56, 6.519, 10.893], [10.055, 2.446, 9.036], [4.059, 4.326, 6.086], [10.076, 6.903, 7.878], [1.941, 7.057, 13.861], [6.809, 0.421, 14.058], [9.13, 8.247, 5.999], [6.52, 6.773, 7.841], [8.006, 0.011, 5.931], [4.836, 9.379, 10.647], [5.602, 4.932, 6.02], [1.937, 6.441, 5.778], [1.135, 7.648, 9.792], [5.473, 0.71, 6.668], [7.146, 4.663, 14.59], [7.048, 4.171, 8.073], [7.61, 5.424, 16.0], [9.766, 10.467, 7.784], [9.024, 0.113, 10.179], [5.588, 8.102, 9.949], [3.625, 9.828, 9.657], [3.113, 0.845, 9.511], [4.884, 4.464, 9.708], [5.63, 5.118, 14.189], [3.003, 5.303, 5.24], [2.064, 6.485, 7.403], [8.702, 9.177, 10.911], [7.034, 3.012, 14.691], [2.031, 3.485, 9.533], [6.529, 0.95, 18.094], [3.913, 1.186, 6.512], [4.242, 5.384, 15.009], [6.533, 4.233, 9.662], [5.909, 0.176, 10.679], [1.999, 7.286, 12.233], [9.46, 9.825, 6.294], [7.516, 5.335, 10.283], [7.665, 1.368, 8.126], [1.809, 9.397, 6.035], [8.199, 8.053, 9.712], [6.841, 5.403, 7.017], [6.835, 9.361, 8.044], [0.653, 6.01, 13.93], [0.881, 2.451, 10.097], [6.793, 7.977, 8.9], [0.389, 10.054, 5.51], [3.007, 0.001, 5.803], [5.554, 1.732, 11.019], [3.948, 2.685, 5.794], [3.324, 4.506, 9.215], [1.074, 7.456, 8.238], [0.328, 6.162, 5.473], [9.141, 1.09, 8.8], [9.542, 6.713, 6.351], [9.721, 8.107, 11.574], [3.537, 4.511, 7.567], [4.049, 1.86, 10.393], [5.501, 2.093, 12.608], [0.141, 5.692, 11.104], [3.166, 1.264, 7.958], [1.465, 8.93, 7.598], [10.044, 0.49, 13.241], [4.403, 9.084, 12.124], [2.218, 7.992, 5.273], [0.397, 2.579, 11.66], [6.02, 1.823, 14.133], [8.254, 5.712, 6.238], [1.578, 0.985, 9.99], [6.946, 0.243, 7.174], [0.392, 1.906, 13.175], [9.906, 8.834, 23.323], [2.902, 2.337, 21.754], [8.151, 4.741, 23.749], [8.155, 0.927, 22.234], [9.901, 2.339, 21.751], [4.653, 0.927, 22.237], [4.678, 5.155, 18.443], [8.116, 1.249, 20.165], [2.903, 7.585, 21.738], [1.154, 9.979, 23.755], [8.241, 8.962, 19.444], [8.157, 9.983, 23.755], [9.905, 5.058, 21.935], [6.405, 8.836, 23.327], [6.403, 10.312, 21.945], [1.156, 6.172, 22.217], [6.519, 8.279, 14.582], [8.202, 3.734, 19.84], [4.651, 9.982, 23.76], [2.976, 9.285, 18.072], [9.909, 7.585, 21.735], [2.905, 3.59, 23.336], [6.404, 3.594, 23.331], [8.152, 2.297, 23.707], [2.884, 2.628, 19.559], [9.903, 3.591, 23.333], [9.906, 10.312, 21.939], [2.975, 3.997, 17.977], [8.075, 10.046, 17.723], [8.096, 5.03, 18.312], [4.656, 2.295, 23.711], [3.139, 1.285, 18.013], [6.465, 7.797, 19.675], [1.154, 0.926, 22.233], [9.779, 2.401, 19.603], [4.704, 1.167, 20.075], [1.154, 7.536, 23.693], [9.964, 7.765, 19.595], [1.155, 4.735, 23.751], [1.344, 5.3, 18.285], [6.117, 8.943, 17.702], [4.738, 8.98, 19.918], [6.404, 5.058, 21.929], [8.157, 7.543, 23.689], [6.4, 2.338, 21.75], [2.906, 5.055, 21.937], [2.908, 7.926, 19.668], [8.155, 6.176, 22.215], [0.988, 3.648, 19.517], [4.656, 4.739, 23.751], [6.502, 6.403, 18.233], [2.904, 8.834, 23.325], [1.208, 1.178, 19.973], [8.619, 9.871, 14.014], [1.15, 2.292, 23.708], [4.749, 6.438, 20.09], [8.735, 0.351, 15.86], [3.331, 4.059, 15.167], [6.406, 7.588, 21.736], [0.986, 5.856, 16.446], [1.135, 6.467, 20.05], [1.941, 1.772, 13.702], [1.14, 9.024, 19.866], [9.755, 0.862, 18.173], [4.658, 7.542, 23.689], [8.354, 8.241, 16.696], [6.448, 2.471, 19.609], [2.904, 10.31, 21.942], [8.159, 6.457, 20.102], [4.625, 3.669, 19.889], [4.655, 6.174, 22.216], [1.296, 10.457, 18.294], [4.716, 1.584, 15.096], [4.795, 5.98, 16.418], [1.172, 1.397, 16.444], [9.343, 7.986, 14.292], [9.433, 3.463, 17.603], [6.577, 7.367, 16.235], [8.178, 5.208, 13.47], [2.85, 2.198, 15.39], [3.398, 6.488, 14.216], [4.704, 10.406, 18.464], [2.98, 6.494, 18.309], [6.351, 3.874, 18.08], [7.706, 9.407, 12.18], [9.796, 6.29, 18.173], [9.585, 6.473, 12.889], [1.487, 8.209, 14.9], [5.901, 9.354, 13.166], [9.817, 2.058, 16.194], [10.458, 7.5, 16.093], [9.148, 6.268, 9.863], [0.126, 8.851, 17.622], [10.169, 2.79, 14.363]]}, "structure_after_r2SCAN": {"cell_angstrom": [10.5, 10.5, 29.0], "elements": "O O Si O Si O Si O O O O Si O Si O O Si O O O O O O Si O O O O Si O O O Si Si Si O O Si O O Si O Si O O Si Si O O Si O Si Si O Si Si O O O O O O O O O O O Si O O Si Si Hf O O Hf O Hf Hf O O O O O O Hf O Hf O O O O O Hf Hf O Hf Hf O O Hf Hf O O Hf Hf Hf O O Hf O Hf O O O O O O Hf Hf O O O Hf O Hf O O O O O O O O O O O O Hf O O O Hf Hf O O O O O Zr O Zr O Zr O O O O Zr O Mg Zr Zr Mg O O", "tags": "1110001100010010101011111100111101111010010011000101000010111001101101012222221122122222112122221221112112112121112222121212112111211111211211211111111111111111111111", "positions_angstrom": [[6.685, 2.726, 10.333], [2.867, 5.763, 10.062], [1.678, 6.516, 10.837], [10.055, 2.446, 9.036], [4.059, 4.326, 6.086], [10.076, 6.903, 7.878], [2.202, 7.021, 13.792], [7.108, 0.532, 13.874], [9.13, 8.247, 5.999], [6.52, 6.773, 7.841], [8.006, 0.011, 5.931], [4.88, 9.376, 10.701], [5.602, 4.932, 6.02], [1.937, 6.441, 5.778], [1.236, 7.662, 9.775], [5.473, 0.71, 6.668], [7.444, 4.69, 14.438], [7.048, 4.171, 8.073], [7.965, 5.455, 15.817], [9.766, 10.467, 7.784], [9.069, 0.099, 10.159], [5.614, 8.107, 9.972], [3.669, 9.83, 9.712], [3.147, 0.839, 9.513], [4.922, 4.41, 9.698], [5.977, 5.273, 14.01], [3.003, 5.303, 5.24], [2.064, 6.485, 7.403], [8.785, 9.135, 10.845], [7.199, 3.07, 14.609], [2.054, 3.486, 9.506], [6.942, 0.968, 17.977], [3.913, 1.186, 6.512], [4.584, 5.392, 14.863], [6.568, 4.217, 9.662], [5.95, 0.175, 10.744], [2.132, 7.285, 12.17], [9.46, 9.825, 6.294], [7.542, 5.323, 10.278], [7.665, 1.368, 8.126], [1.809, 9.397, 6.035], [8.222, 8.04, 9.665], [6.841, 5.403, 7.017], [6.835, 9.361, 8.044], [0.927, 5.957, 13.89], [0.913, 2.446, 10.065], [6.793, 7.977, 8.9], [0.389, 10.054, 5.51], [3.007, 0.001, 5.803], [5.595, 1.744, 11.021], [3.948, 2.685, 5.794], [3.37, 4.476, 9.202], [1.074, 7.456, 8.238], [0.328, 6.162, 5.473], [9.141, 1.09, 8.8], [9.542, 6.713, 6.351], [9.814, 8.035, 11.449], [3.537, 4.511, 7.567], [4.092, 1.856, 10.384], [5.553, 2.153, 12.601], [0.284, 5.66, 11.041], [3.166, 1.264, 7.958], [1.465, 8.93, 7.598], [10.279, 0.426, 13.163], [4.516, 9.066, 12.197], [2.218, 7.992, 5.273], [0.506, 2.58, 11.64], [6.231, 1.854, 14.061], [8.254, 5.712, 6.238], [1.605, 0.978, 9.967], [6.946, 0.243, 7.174], [0.606, 1.85, 13.122], [10.335, 8.872, 23.177], [3.331, 2.374, 21.609], [8.58, 4.778, 23.604], [8.584, 0.964, 22.089], [10.329, 2.376, 21.606], [5.082, 0.964, 22.092], [5.094, 5.178, 18.31], [8.53, 1.279, 20.029], [3.331, 7.622, 21.592], [1.583, 10.016, 23.609], [8.645, 8.972, 19.342], [8.586, 10.02, 23.61], [10.333, 5.095, 21.79], [6.834, 8.873, 23.181], [6.832, 10.349, 21.8], [1.584, 6.21, 22.072], [6.948, 8.498, 14.559], [8.622, 3.766, 19.732], [5.08, 10.02, 23.615], [3.366, 9.32, 17.93], [10.338, 7.622, 21.59], [3.333, 3.628, 23.19], [6.832, 3.631, 23.185], [8.581, 2.334, 23.561], [3.305, 2.642, 19.399], [10.331, 3.628, 23.188], [10.334, 10.349, 21.794], [3.394, 4.02, 17.836], [8.451, 10.023, 17.617], [8.511, 5.058, 18.216], [5.084, 2.332, 23.566], [3.544, 1.333, 17.805], [6.857, 7.824, 19.537], [1.583, 0.963, 22.088], [10.191, 2.426, 19.471], [5.092, 1.203, 19.906], [1.583, 7.574, 23.548], [10.376, 7.79, 19.46], [1.583, 4.772, 23.606], [1.779, 5.319, 18.163], [6.512, 8.96, 17.57], [5.146, 9.025, 19.759], [6.833, 5.096, 21.784], [8.586, 7.58, 23.543], [6.828, 2.375, 21.605], [3.335, 5.092, 21.792], [3.318, 7.971, 19.531], [8.584, 6.213, 22.07], [1.402, 3.66, 19.372], [5.084, 4.777, 23.606], [6.9, 6.426, 18.085], [3.332, 8.871, 23.18], [1.639, 1.197, 19.813], [8.81, 9.822, 13.935], [1.578, 2.329, 23.562], [5.184, 6.471, 19.952], [9.014, 0.307, 15.762], [3.791, 3.994, 15.022], [6.835, 7.625, 21.591], [1.43, 5.862, 16.334], [1.549, 6.499, 19.911], [2.17, 1.768, 13.636], [1.538, 9.052, 19.728], [10.122, 0.855, 18.062], [5.086, 7.579, 23.543], [8.725, 8.161, 16.647], [6.864, 2.493, 19.471], [3.333, 10.347, 21.796], [8.57, 6.472, 19.951], [5.038, 3.702, 19.746], [5.083, 6.211, 22.071], [1.677, 10.47, 18.142], [5.004, 1.456, 15.079], [5.152, 5.994, 16.269], [1.486, 1.367, 16.342], [9.643, 7.961, 14.224], [9.811, 3.468, 17.495], [6.945, 7.369, 16.109], [8.486, 5.121, 13.289], [3.164, 2.165, 15.314], [3.665, 6.439, 14.076], [5.1, 10.447, 18.287], [3.407, 6.525, 18.194], [6.782, 3.9, 17.959], [7.839, 9.348, 12.131], [10.221, 6.298, 18.034], [9.86, 6.456, 12.848], [1.793, 8.194, 14.818], [6.08, 9.434, 13.139], [10.109, 2.016, 16.121], [10.784, 7.456, 16.015], [9.178, 6.26, 9.905], [0.49, 8.865, 17.496], [10.382, 2.739, 14.303]]}, "run_times": ["melt and quench of 2 cells with the learned potential PET-MAD, 64 runs (166 atoms): 2,265 to 5,915 s each on 4 vCPUs (AMD EPYC, Intel Xeon).", "r²SCAN relaxation, 128 runs (166 atoms): 116 to 1,186 s each on 16 vCPUs (AMD EPYC, Intel Xeon).", "HSE06 single point, 4 runs (166 atoms): 663 to 795 s each on 16 vCPUs (AMD EPYC, Intel Xeon)."]}